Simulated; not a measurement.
{"formula": "Tl3NpTi2Te6", "space_group": "C2/m", "property": "Bader charges", "method": {"name": "r²SCAN+rVV10, with Bader's analysis of the density", "program": "our DFT code", "known_error": "In our tests on over 100 crystals, our DFT code's and VASP's mean charges of an element differed by 0.01 e in the median, and by about 0.3 e at most, in perchlorates, where our DFT code's match a calculation with all the electrons."}, "notes": ["A Bader charge is not an oxidation state: in a salt it's usually smaller, and in an alloy it also counts how the atoms share the space.", "Our own script averages the atoms' charges, and gives any maximum of the density on a bond between two like atoms of a non-metal or metalloid to those atoms.", "Electrons between the atoms, as in an electride, count as an atom's unless the density has a maximum there.", "The values leave out spin–orbit coupling.", "The remaining notes are on the crystal's structure and ground state.", "A partly filled 5f shell has several states in r²SCAN, and a calculation can end in one that is up to 0.1 eV per atom above the lowest, with another gap and another ranking of the magnetic orders. In our tests, r²SCAN's volumes for metals with moments on uranium, plutonium or americium ran from 6% too small to 15% too large.", "The ground state's moments on neptunium are the spins alone, without the orbital moments that spin–orbit coupling brings. The real moments on neptunium, and their order, may be quite different, and in many such metals they vanish.", "DFT can miss strong correlation in the 5f bands of neptunium, so the real states at the Fermi level may be quite different.", "r²SCAN+rVV10 can give a metal moments that are too large, or that the real one lacks, and can choose the wrong order."], "caution": "The crystal's structure or ground state is in some doubt; see the notes after the results.", "structure": {"cell": {"a": 7.358, "b": 12.729, "c": 8.359, "beta": 106.29}, "sites": [["Tl", "2a", 0, 0, 0], ["Tl", "4g", 0, 0.3453, 0], ["Np", "2d", 0, 0.5, 0.5], ["Ti", "4h", 0, 0.1699, 0.5], ["Te", "4i", 0.2025, 0, 0.6958], ["Te", "8j", 0.2526, 0.3223, 0.7096]], "relaxed_in": "r²SCAN+rVV10", "starting_structure": "a calculated one from the Alexandria database"}, "values": {"mean_charges_e": {"Tl": 0.48, "Np": 1.61, "Ti": 1.45, "Te": -0.99}, "mean_basin_volumes_Å3": {"Tl": 31.1, "Np": 23.5, "Ti": 12.6, "Te": 39.0}}, "ground_state": {"method": "r²SCAN+rVV10", "program": "our DFT code", "energy_above_hull_meV_per_atom": 42, "magnetic_order": "antiferromagnetic"}, "notes_on_the_results": {"notes": ["The remaining notes are on the crystal's structure and ground state.", "Against the structure on which the magnetic orders were first compared, the lowest one's relaxation strains the crystal by up to 1.3%.", "The ground state's bands, in r²SCAN+rVV10, touch or overlap only slightly, and that functional can close a real gap.", "Spin–orbit coupling takes the ground state's density of states at the Fermi level from 0.03 to 0.06 per eV per atom."]}, "run_times": {"this_property": ["Our DFT code, r²SCAN+rVV10 single point with Bader charges (24 atoms, 144 k-points, spin-polarised): 4.3 min on 16 vCPUs (Intel Xeon)."]}}